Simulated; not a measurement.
{"fragment": "CH3CH2CH2CH", "formula": "C4H8", "face": "Ir(100)", "about": "Part of a network of reactions for the thermal atomic layer deposition of Ir on itself. The slab was cut from the crystal at rev-vdW-DF2's lattice (a = 3.859 Å), and is 7.7 Å thick, with its lowest 60% of atoms held. In rev-vdW-DF2 its surface energy is 22% above that of the lowest face that was tried, (111). In rev-vdW-DF2's tests of this slab with Cl, CO and an adatom, a finer k-mesh than the energies' moved an energy of adsorption by up to 0.009 eV (0.5%), a wider cell (where the site was the same) by 0.02 eV (0.9%), and more held layers by 0.06 eV (3.3%), where the percentages are of those energies' mean size. This face is as it was cut. A real clean Ir(100) takes on a denser, nearly hexagonal top layer, which many adsorbates undo, and which wasn't calculated.", "method": "Plane-wave PAW DFT. rev-vdW-DF2 made the structures and vibrations, from starts that learned potentials proposed, and r²SCAN+rVV10, optB88-vdW and RPBE are single points on those structures. optB88-vdW is close kin to rev-vdW-DF2, so their agreement shows little, and RPBE has no dispersion, so it binds large fragments too weakly. A star marks what is adsorbed. Each fragment is alone in its cell on a clean face, where a film that grows is crowded and rough. Energies are electronic, with no zero-point energy unless they say so. The slab is Ir80, with its lowest 48 atoms held, in a cell of 1.19 nm² by 27.5 Å, with a dipole correction. Its k-mesh is 2×2 shifted for structures and 3×3 shifted for energies, which are extrapolated from a Gaussian smearing of 0.2 eV. Each energy had a search for lower electronic states. rev-vdW-DF2's also tested for a magnet, and the other methods have spin only where it found one. Free molecules and solids were relaxed in rev-vdW-DF2 too, in cells and meshes of their own, and each method has one cutoff for them and the slab. Atoms count as bonded within 1.22 times the sum of their covalent radii plus 0.1 Å, and hollows of different stacking aren't told apart. Wavenumbers are with the slab held still, so by the reduced mass the stretch of a bond to one of its atoms is too low, by up to about half where that atom is much the lighter.", "search": "The learned potential PET-MAD relaxed 112 starts, which were made by docking it at random sites. It then tried 64 changes to the lowest. Another learned potential relaxed 144 more starts. DFT relaxed 5 of the proposed structures.", "known_errors": ["Against 9 binding energies of H, O and small molecules on Ru, Rh and Ir, derived from measurements, the mean absolute error was 0.33 eV (29% of the mean size) in rev-vdW-DF2, 0.49 (43%) in r²SCAN+rVV10, 0.33 (29%) in optB88-vdW and 0.29 (25%) in RPBE. In rev-vdW-DF2, all of them were too strong. RPBE's error is mostly that of NH₃ and two alkanes, which it binds too weakly or not at all. In rev-vdW-DF2, 7 differences between them of over 0.2 eV (0.61 on average) were 25% off, and 100% had the right sign. So rev-vdW-DF2 missed our pass mark (0.2 eV and 25%, with differences under 50% off and 85% right in sign). Trends between faces are barely tested. No measured case had a halogen, a precursor or a large ligand, or was on Mo or a compound.", "A random 75 early fragments were searched again, about three times as hard and from another seed. In rev-vdW-DF2 that found a state over 0.1 eV lower (3% of a mean formation energy) in 6 of them, by at most 0.8 eV. The larger ones among them had had about 50 to 65 starts on PET-MAD, where later ones have 112."], "first_starts_that_became_something_else_on_PET-MAD": {"CH3CH2CHCH* + H*": 2, "cyclo[CH(CH3)CH2CH2]*": 1, "CH3CH2CHCH2*": 1}, "formation_energy_eV": {"reaction": "4 CH4(g) → CH3CH2CH2CH* + 4 H2(g)", "rev-vdW-DF2": 1.87, "r²SCAN+rVV10": 2.02, "optB88-vdW": 1.87, "RPBE": 3.15, "range": "1.28 eV, 57% of their mean size (0.15 eV without RPBE)", "signs": "agree"}, "in_rev-vdW-DF2": {"bonded": "C to 2 Ir", "bonds_to_the_slab_Å": {"C1–Ir(s)": [2.09, 2.1]}, "own_bonds_Å": {"C1–C3": 1.5, "C3–C6": 1.54, "C6–C9": 1.53}, "bader_charge_e": -0.13, "bader_charges_e": {"C1": -0.26, "C3": 0.04, "C6": 0.05, "C9": 0.03}, "work_function_eV": {"clean": 5.81, "with_it": 5.33}, "d_band_centre_of_the_bonded_atoms_when_clean_eV": -2.02, "largest_move_of_a_slab_atom_Å": 0.08, "wavenumbers_cm-1": "41 51 85 114 193 222 249 371 415 574 720 774 834 866 996 1016 1047 1056 1171 1211 1242 1267 1302 1364 1371 1431 1446 1453 2736 2899 2918 2926 2938 2952 2999 3012", "structure_Å": "C1 0.00 0.00 1.68; H2 -0.99 0.02 2.17; C3 1.11 0.00 2.69; H4 2.10 -0.12 2.19; H5 0.99 -0.89 3.35; C6 1.16 1.27 3.56; H7 0.20 1.36 4.11; H8 1.22 2.14 2.89; C9 2.34 1.26 4.53; H10 3.29 1.21 3.98; H11 2.29 0.40 5.21; H12 2.35 2.17 5.14; Ir(s) 0.02 1.34 0.07; Ir(s) 0.02 -1.33 0.07"}, "run_times": ["a search for a fragment's poses with the learned potential PET-MAD (92 atoms): 846 s on 16 vCPUs (Intel Xeon).", "relaxations with a learned potential, and not DFT (92 atoms): 33 s on one shared H100.", "rev-vdW-DF2 relaxation of a slab, 6 runs (80 to 92 atoms): 58 to 1,495 s each on 16 vCPUs (AMD EPYC, Intel Xeon).", "rev-vdW-DF2 single point on a slab, with a search for lower electronic states, 3 runs (80 to 92 atoms): 70 to 650 s each on 16 vCPUs (AMD EPYC, Intel Xeon).", "r²SCAN+rVV10 single point on a slab, with a search for lower electronic states, 2 runs (80 to 92 atoms): 261 to 354 s each on 16 vCPUs (AMD EPYC, Intel Xeon).", "optB88-vdW single point on a slab, with a search for lower electronic states, 2 runs (80 to 92 atoms): 65 to 109 s each on 16 vCPUs (AMD EPYC).", "RPBE single point on a slab, with a search for lower electronic states, 2 runs (80 to 92 atoms): 49 to 115 s each on 16 vCPUs (AMD EPYC).", "rev-vdW-DF2 force constants of an adsorbate by finite differences in the DFT code, 2 runs (92 atoms): 2,666 to 2,901 s each on 16 vCPUs (Intel Xeon)."]}